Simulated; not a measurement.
{"formula": "La2MgNiO6", "space_group": "R-3", "property": "point defect", "of": {"defect": "Li on Mg's site"}, "method": {"name": "r²SCAN supercell at one k-point, searched from several starting structures in PBEsol, relaxed in VASP, given its energies by single points in our DFT code, corrected for its size, and set against HSE06's band edges", "program": "VASP 6.6.1 for the supercells' structures, with our DFT code for their energies, our DFT code for the band edges and the permittivity, and pydefect 0.10.1 for the correction", "known_error": "Twenty-four acceptors' levels were 0.26 eV from measured ones on average, and mostly too deep, and localised holes were up to 0.8 eV too deep; formation energies were 0.5 eV off for Schottky and Frenkel pairs, nearly all in halides, and a like calculation of neutral oxygen vacancies was 0.8 eV off. All those tests but the oxygen vacancies' had VASP's energies for the supercells, and not our DFT code's. The cells weren't relaxed again in our DFT code, which would usually change the energies only slightly."}, "notes": ["Charges from +1 to −1 were calculated, in a supercell of 80 atoms whose images lie 10.8 Å apart. There, at one mean-value k-point, away from Γ, VASP relaxed ten defect structures with PBEsol, and then, with r²SCAN, the best at each charge that the defect held. A relaxation stops, often at its first step in the second functional, once it is predicted to gain under 4 meV more in the first or 8 meV in the second, and that gain is counted. One that runs out of steps may have up to 50 meV left. The size correction (after Kumagai and Oba) uses a static permittivity of 22 to 27 by axis.", "The remaining notes are on the crystal's structure and ground state.", "The gap in r²SCAN is typically 20 to 30% too narrow, by our tests."], "caution": "Some of these results are doubtful; see the notes after them.", "values": {"host_band_gap_eV": 2.67, "stable_charges": [1, 0, -1], "transition_levels": [{"charges": "+1/0", "above_valence_band_eV": null, "below_conduction_band_eV": null}, {"charges": "0/-1", "above_valence_band_eV": null, "below_conduction_band_eV": null}], "formation_energy_with_fermi_level_at_valence_band_top_eV": {"+1": null, "0": 1.38, "-1": 1.78}, "formation_energy_with_fermi_level_in_mid_gap_eV": 0.44, "growth_for_these_energies": {"favours_the_defect": "most", "chemical_potentials_from_elements_at_0_K_eV": {"Li": -2.67, "Mg": -4.85}, "in_equilibrium_with": ["O₂ gas at 1000 K and 1 bar", "solid MgO from the Materials Project", "solid LaNiO₃ from the Materials Project", "solid LiLa₄NiO₈ from the Materials Project"]}, "unpaired_electrons": {"+1": null, "0": 1, "-1": 0}}, "structure": {"cell": {"a": 5.474, "c": 13.174}, "sites": [["La", "6c", 0, 0, 0.2508], ["Mg", "3a", 0, 0, 0], ["Ni", "3b", 0, 0, 0.5], ["O", "18f", 0.0152, 0.4572, 0.2475]], "relaxed_in": "r²SCAN", "starting_structure": "a calculated one from the Materials Project"}, "ground_state": {"method": "r²SCAN", "program": "our DFT code", "energy_above_hull_meV_per_atom": 0, "magnetic_order": "none"}, "notes_on_the_results": {"notes": ["Aligned by the mean electrostatic potential, HSE06's valence-band top lies 0.65 eV below r²SCAN's, and its conduction-band bottom 0.47 eV above r²SCAN's, whose gap is 1.55 eV with the supercell's settings. Unless it is said below, a deep level stays put while those edges move, so its depth changes by that edge's shift.", "The formation energies and levels are from single points in our DFT code with r²SCAN, at the same k-point, on the structures that VASP relaxed: the perfect cell's and the defect's at charges of +1, 0 and −1, and also as the trapped hole distorts it. The elements' energies are our DFT code's too, as the chemical potentials are. The structures, the spins, the orbitals that decide which states count and the relaxation that follows a capture are VASP's. So are r²SCAN's own gap and band edges above.", "At the level (0/−1) the hole is localised on and around one O (one with 4 La, 1 Li and 1 Ni neighbours). Its energy is taken from the orbital that it empties, in the distorted cell with that orbital filled, since r²SCAN would spread it out, and moves with the valence-band top from r²SCAN to HSE06. In our tests holes that spread this far over their neighbours came out 0.2 to 0.3 eV too deep in a cell of the usual size.", "At a charge of −1, it has 6 O at 2.01 to 2.04 Å, where Mg had 6 O at 2.02 Å. At a charge of +1, it has 6 O at 1.88 to 2.11 Å, where Mg had 6 O at 2.02 Å, and one O atom has moved 1.2 Å off its site, and two O have formed a bond of 1.48 Å. At a charge of 0 the defect has the localised hole. 28% of its orbital is on one O, with 18% on one Ni and 16% in all on two more O nearby. The first O's bond to Ni, of 1.86 Å, shortens by 0.05 Å, its bond to Li, of 2.01 Å, lengthens by 0.07 Å, and its 4 bonds to La, of 2.44 to 2.93 Å, change by between −0.01 and +0.10 Å.", "The following capture's numbers are only for information, and aren't settled, since the carrier is loosely trapped, and in GaN such a one's emission came out 0.8 eV too low. At a charge of 0 the defect can capture an electron from the conduction-band bottom, which frees 2.27 eV. The atoms then move, by 2.1 amu^½ Å in mass-weighted distance, and give 0.46 eV to phonons, so the emission peaks at 1.82 eV. Of that relaxation, 0.22 eV is the correction for the cell's size, mostly for the ions' polarisation beyond it. The motion and its forces are only those within the cell. By the forces that set off that motion, the phonons' mean energy is 49 meV, and so the Huang–Rhys factor is 9.3. That makes the band 0.35 eV wide at half its height in the cold, and 0.41 eV at 300 K. The two states' parabolas cross 1.8 eV up, which is the classical barrier to capture without light. Any error in HSE06's gap passes into these energies.", "Whether the perfect crystal traps a hole as deeply isn't known.", "O₂ is taken as no richer than at 1000 K and 1 bar, and all else is at 0 K. With the Fermi level less than 0.89 eV below the conduction-band bottom its energy is below zero, so it would form until it had pushed the Fermi level back.", "The charge 0 is stable by only 0.03 eV, which is within this method's error, so it may not be stable at all. This Li has no valence electron left to give once the defect's charge is −1, so at +1 the further holes are on the host's atoms. Only the nearest neighbours are listed, so longer bonds may be left out. The host's Ni may turn high-spin beside a defect, which wasn't sought, so lower states may have been missed. In such a compound of Ni, HSE06's gap may be too wide as well as too narrow, and the levels' depths err with it. The edges' error also passes into the formation energies of charged states, and of those with a shallow or localised carrier.", "With two or more holes, this defect may have a lower structure than the search found, since two O atoms can then bond, and not every pair was tried. So the values that this is likeliest to change aren't given, and the others are for the structures that were found."]}, "run_times": {"this_property": ["Our DFT code, r²SCAN single point (10 atoms, 98 k-points): 15 s on 4 vCPUs (Intel Xeon).", "Our DFT code, HSE06 single point with band energies (10 atoms, 98 k-points, bands at 1 k-point): 42 s on 16 vCPUs (Intel Xeon).", "Our DFT code, r²SCAN single point with band energies (10 atoms, 162 k-points, bands at 4 k-points): 8 s on 4 vCPUs (Intel Xeon).", "Our DFT code, r²SCAN DFPT Γ-point phonons, permittivity and Born charges with their ground state (10 atoms, 5×5×5 k-mesh, further k-points of its own for the field's response): 14 s on 16 vCPUs (AMD EPYC).", "pydefect, finite-size charge corrections, 14 runs: 2 to 4 s each on 4 vCPUs (AMD EPYC), summing to 40 s.", "Our DFT code, r²SCAN single point, 5 runs (80 atoms, 1 k-point): from 18 s (charged cell) to 56 s (spin-polarised) on 4 vCPUs (Intel Xeon), summing to 2.5 min.", "Our DFT code, r²SCAN single point with band energies (10 atoms, 162 k-points, bands at 18 k-points): 6 s on 4 vCPUs (Intel Xeon).", "Its runs, timed or not, include those on the perfect crystal, and any on an element, but not those behind its hull of competing phases."]}}